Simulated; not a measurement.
{"material": "amorphous Al₄₇Si₃₅Ti₁₁Ba₇ oxide", "nominal_atomic_percent": {"Al": 17.44, "Ba": 2.6, "O": 62.89, "Si": 12.99, "Ti": 4.08}, "how_its_cells_were_made": "The learned potential PET-MAD-S 1.6 cooled 6 melts of about 100 atoms (starting temperature 4000 to 4200 K) at 88 to 92 K/ps, with its pressure corrected to DFT's, to 45% of their starting temperature, and then to 300 K in a few ps. VASP, in r²SCAN+rVV10 without spin, then relaxed each glass's atoms and volume at 0 K. Springs kept the hot anions from pairing. So fast a quench leaves more disorder than a real glass has, and the composition may really crystallise or unmix.", "cell": "Number 1 of 6. One cell's values scatter about the glass's.", "atoms_in_the_cell": {"Al": 18, "Ba": 3, "O": 64, "Si": 13, "Ti": 4}, "structure": {"method": "A learned potential's quench, last relaxed in r²SCAN+rVV10 by our DFT code.", "cubic_cell_side_angstrom": 11.124, "positions_angstrom": {"Al": [[6.84, 7.16, 7.85], [7.79, 7.12, 0.87], [4.19, 11.12, 2.15], [6.34, 8.84, 5.25], [7.18, 2.64, 10.85], [8.86, 5.32, 9.42], [6.98, 4.3, 6.99], [4.21, 7.13, 9.65], [9.43, 1.37, 0.98], [4.22, 10.6, 6.15], [5.42, 5.11, 0.3], [3.98, 7.37, 6.63], [9.54, 10.07, 0.04], [9.82, 8.17, 8.17], [9.13, 4.54, 1.35], [7.01, 8.92, 9.68], [3.62, 4.42, 6.72], [0.69, 6.3, 8.93]], "Ba": [[1.17, 2.2, 9.53], [5.32, 5.51, 3.63], [1.06, 10.73, 2.9]], "O": [[7.28, 4.76, 5.31], [3.65, 1.65, 2.05], [8.02, 8.6, 5.19], [1.17, 5.49, 10.44], [3.05, 3.25, 5.59], [2.76, 7.9, 3.27], [2.09, 5.77, 1.93], [6.22, 6.39, 1.14], [0.68, 8.05, 8.39], [10.02, 6.55, 9.01], [8.6, 2.92, 0.8], [8.56, 5.67, 0.05], [8.17, 0.03, 0.72], [10.5, 0.53, 11.03], [0.33, 7.53, 2.25], [1.16, 2.06, 4.23], [8.02, 8.42, 8.26], [10.03, 9.6, 6.81], [8.02, 8.64, 11.06], [6.32, 4.02, 10.32], [5.32, 8.13, 3.94], [0.94, 1.85, 6.76], [10.15, 9.55, 1.59], [5.13, 1.7, 8.75], [1.5, 9.48, 10.51], [10.34, 8.8, 4.11], [6.09, 1.57, 0.52], [8.75, 7.39, 2.31], [3.01, 3.79, 8.28], [5.77, 10.42, 5.44], [3.75, 5.89, 5.78], [5.93, 7.59, 9.31], [5.8, 7.61, 6.53], [3.32, 7.21, 8.2], [9.53, 3.71, 9.17], [10.22, 1.38, 2.53], [3.64, 11.02, 10.11], [3.72, 2.68, 10.63], [7.62, 5.6, 8.08], [0.81, 5.43, 7.37], [4.28, 5.46, 10.15], [6.22, 10.54, 10.02], [1.1, 6.29, 4.46], [7.9, 2.9, 7.24], [8.72, 2.63, 4.46], [4.57, 4.12, 1.52], [3.49, 8.85, 5.69], [9.98, 4.67, 5.12], [7.91, 1.69, 9.61], [1.94, 3.43, 0.98], [9.98, 7.27, 6.33], [3.72, 10.33, 3.64], [9.86, 1.3, 8.02], [5.29, 4.24, 7.41], [2.95, 0.6, 5.77], [4.63, 10.35, 7.84], [2.92, 10.27, 1.29], [5.68, 10.4, 1.58], [10.16, 9.4, 9.58], [3.85, 8.37, 10.8], [0.98, 10.73, 8.22], [10.43, 0.37, 5.14], [10.84, 4.63, 1.39], [8.34, 4.73, 2.91]], "Si": [[10.05, 8.27, 2.55], [8.54, 4.23, 4.43], [2.11, 1.96, 5.58], [8.76, 2.42, 8.49], [6.55, 0.06, 0.51], [3.05, 9.72, 10.93], [1.2, 4.89, 0.84], [3.53, 2.93, 1.1], [9.55, 8.68, 5.53], [1.56, 6.83, 3.01], [0.65, 9.48, 9.17], [3.85, 8.8, 4.05], [4.88, 0.16, 9.09]], "Ti": [[0.01, 5.86, 5.85], [4.53, 3.5, 9.19], [10.39, 1.91, 4.21], [10.91, 0.36, 6.95]]}}, "density": {"method": "The volume that VASP's r²SCAN+rVV10 gave after the learned potential's quench.", "known_error": "It was 4% from the measured density (root mean square) in 45 oxide glasses and dense films.", "g_per_cm3": 2.99}, "thermal_conductivity": {"method": "Calculated by the harmonic theory of Allen and Feldman, in r²SCAN+rVV10 without spin, by our plane-wave PAW DFT code. That relaxed the cell's atoms again at its volume, to 0.003 eV/Å, and found its force constants by perturbation theory, at 500 eV and Γ. They were interpolated to 4×4×4 wavevectors, with the long-ranged forces of the Born charges. A mode's diffusivity sums its couplings to the others by the heat flux, and we gave that sum's delta function a Gaussian's standard deviation of 1.4 meV, which is four spacings of the lower half of the modes. The modes have Bose–Einstein statistics, and the structure is frozen at every temperature. Anharmonicity, the long free paths of sound waves, any electrons' heat and a film's interfaces are left out.", "known_error": "It usually reads low, and it failed its check on films. For about 55 bulk oxide glasses at room temperature, it gave a median 0.8 of the measured value, and 0.65 to 1.1 for eight in ten. About a quarter of those were measured as diffusivities, which we multiplied by our own heat capacities. For 19 oxide and nitride films the median was 0.8 too, but that range was 0.5 to 1.6, and it predicted the changes between one laboratory's films no better than assuming none. In–Zn and In–Ga–Zn oxides read 0.45 to 0.75, and no oxide of Hf or Zr could be checked. Other temperatures are nearly unchecked, and the cold values can be much lower still, as Si₃N₄'s was at 100 K.", "cautions": ["Some of these results are doubtful; see the notes after them."], "at_300_k_w_per_m_k": 0.888, "along_x_y_and_z_at_300_k_w_per_m_k": [0.846, 0.906, 0.913], "by_temperature_w_per_m_k": {"100 K": 0.419, "150 K": 0.598, "200 K": 0.726, "250 K": 0.819, "300 K": 0.888, "400 K": 0.98, "500 K": 1.04, "600 K": 1.07}, "notes_on_the_results": {"cautions": ["In this cell, some interpolated modes away from Γ are imaginary, and are left out."]}}, "dielectric_response": {"method": "Perturbation theory in r²SCAN+rVV10 by our DFT code, on a shifted 2×2×2 mesh, with the ions' part from the harmonic modes at Γ. One soft mode can dominate that part in a cell.", "known_error": "These weren't themselves checked against measurements. In 356 oxide cells both constants were a median 2% above those of a method in VASP, whose static constant erred by about 25% against measured oxides. That one was 1.6 to 1.8 times too high for five of nine films with much La or Zr, and only 0.4 to 0.6 of the four highest measured constants, those of Nb₂O₅, SrTa₂O₆, LaLuO₃ and a bismuth borate.", "electronic_dielectric_constant": 2.7, "static_dielectric_constant": 7.82, "mean_born_charges_e": {"Al": 2.72, "Ba": 2.66, "O": -1.8, "Si": 3.29, "Ti": 3.95}}, "run_times": ["r²SCAN+rVV10 relaxation, perturbation theory with a field and Allen–Feldman sums in our DFT code (102 atoms): 423 s on 16 vCPUs (AMD EPYC)."]}